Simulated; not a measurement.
{"formula": "MgPt3Si2", "space_group": "C2/m", "property": "band gap", "method": {"name": "HSE06, without phonons or spin–orbit coupling", "program": "dft", "known_error": "In our tests HSE06 closed several narrow gaps, of up to 0.3 eV, and an optical one of 0.75 eV. A zero can also be false where the real crystal has a lower symmetry."}, "values": {"band_gap_eV": 0.0, "band_gap_with_spin_orbit_eV": null}, "structure": {"cell": {"a": 16.034, "b": 3.91, "c": 9.532, "beta": 105.08}, "sites": [["Mg", "2a", 0, 0, 0], ["Mg", "4i", 0.1623, 0, 0.718], ["Pt", "2d", 0, 0.5, 0.5], ["Pt", "4i", 0.026, 0, 0.3096], ["Pt", "4i", 0.2191, 0, 0.3929], ["Pt", "4i", 0.319, 0, 0.0553], ["Pt", "4i", 0.3903, 0, 0.8184], ["Si", "4i", 0.19, 0, 0.1287], ["Si", "4i", 0.3625, 0, 0.5511], ["Si", "4i", 0.454, 0, 0.216]], "relaxed_in": "r²SCAN", "starting_structure": "a calculated one from the Alexandria database"}, "ground_state": {"method": "r²SCAN", "program": "dft", "energy_above_hull_meV_per_atom": 74, "band_gap_eV": 0.0, "band_gap_with_spin_orbit_eV": 0.0, "magnetic_order": "none"}, "notes_on_the_results": {"notes": ["HSE06 with spin–orbit coupling wasn't run, since so plain a metal would have no gap with it either."]}, "run_times": {"this_property": ["HSE06 single point with band energies (18 atoms, 60 k-points, bands at 10 k-points): 45 s on 16 vCPUs (AMD EPYC)."]}}